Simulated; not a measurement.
{"formula": "KNa3Ag2As2", "space_group": "Pm", "property": "electric field gradients and quadrupole couplings", "method": {"name": "r²SCAN", "program": "dft", "known_error": "In our tests on 74 crystals, 83 quadrupole couplings of various elements lay typically 10% from the measured ones, and within 25% four times in five, though small ones can be far off."}, "notes": ["The gradients are for atoms at rest. Vzz is the tensor's principal value of largest size. A coupling is the size of eQVzz/h, for the isotope's tabulated quadrupole moment Q (Stone, IAEA, INDC(NDS)-0833, 2021). A site's number counts its element's sites in the structure's order."], "values": {"sites": {"K": {"Vzz_1e21_V_per_m2": -1.37, "asymmetry": 0.18, "isotope": "39K", "quadrupole_coupling_size_MHz": 2.0, "highest_NQR_line_MHz": 1.0}, "Na1": {"Vzz_1e21_V_per_m2": -0.63, "asymmetry": 0.68, "isotope": "23Na", "quadrupole_coupling_size_MHz": 1.59, "highest_NQR_line_MHz": 0.856}, "Na2": {"Vzz_1e21_V_per_m2": -0.4, "asymmetry": 0.09, "isotope": "23Na", "quadrupole_coupling_size_MHz": 1.02, "highest_NQR_line_MHz": 0.509}, "Na3": {"Vzz_1e21_V_per_m2": -0.59, "asymmetry": 0.64, "isotope": "23Na", "quadrupole_coupling_size_MHz": 1.49, "highest_NQR_line_MHz": 0.797}, "Ag": {"Vzz_1e21_V_per_m2": -19.9, "asymmetry": 0.34}, "As1": {"Vzz_1e21_V_per_m2": -9.0, "asymmetry": 0.03, "Vzz_axis": "at 76° to its shortest bond (to Ag)", "isotope": "75As", "quadrupole_coupling_size_MHz": 67.7, "highest_NQR_line_MHz": 33.8}, "As2": {"Vzz_1e21_V_per_m2": 6.02, "asymmetry": 0.11, "Vzz_axis": "at 34° to its shortest bond (to Ag)", "isotope": "75As", "quadrupole_coupling_size_MHz": 45.3, "highest_NQR_line_MHz": 22.7}}}, "structure": {"cell": {"a": 5.791, "b": 5.686, "c": 6.108, "beta": 101.01}, "sites": [["K", "1a", 0, 0, 0], ["Na", "1a", 0.3572, 0, 0.6547], ["Na", "1b", 0.0787, 0.5, 0.3675], ["Na", "1b", 0.7156, 0.5, 0.6979], ["Ag", "2c", 0.541, 0.2517, 0.1829], ["As", "1a", 0.8035, 0, 0.4715], ["As", "1b", 0.273, 0.5, 0.8945]], "relaxed_in": "r²SCAN", "starting_structure": "a calculated one from the Open Quantum Materials Database"}, "ground_state": {"method": "r²SCAN", "program": "dft", "energy_above_hull_meV_per_atom": 24, "magnetic_order": "none"}, "notes_on_the_results": {"notes": ["By Löwdin's projections, As1's p orbital along the axis of Vzz holds 1.62 electrons, and the two across it 1.46 each on average; As2's p orbital along the axis of Vzz holds 1.42 electrons, and the two across it 1.55 each on average. These counts move charge from anions to cations, so they compare only between sites with like neighbours, and to about 0.03 electron. In our tests an imbalance of under 0.2 electron followed the gradient poorly.", "The remaining notes are on the crystal's structure and ground state.", "At its size, the gap in r²SCAN is typically 20 to 40% too narrow, by our tests, and can be under half the real one."]}, "run_times": {"this_property": ["r²SCAN single point with electric field gradients (8 atoms, 200 k-points): 38 s on 4 vCPUs (Intel Xeon).", "r²SCAN single point (8 atoms, 200 k-points): 48 s on 4 vCPUs (Intel Xeon).", "Together these used 5.7 vCPU-minutes."]}}